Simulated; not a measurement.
{"formula": "Ca3Au4Zn2In2", "space_group": "P-3m1", "property": "plasma frequency and Fermi velocity", "method": {"name": "r²SCAN", "program": "The DFT code and BoltzTraP2 26.3.1", "known_error": "In our tests on 28 metals, its plasma frequencies missed the measured ones by 13% in the median and were mostly too high, most of all in the magnets Fe and FeSn, at 1.7 and 2.6 times the measured."}, "notes": ["BoltzTraP2 interpolated the bands from 104 irreducible k-points. The sums over the Fermi surface are at 300 K, without spin–orbit coupling. The plasma frequency is Drude's, unscreened. All electrons are taken to have one mean free path λ, which isn't calculated. Correlations that make electrons heavier are left out."], "values": {"plasma_frequency_eV": 4.78, "rms_fermi_velocity_1e5_m_per_s": 7.0, "resistivity_times_mean_free_path_1e-16_ohm_m2": 16.3, "lowest_plasma_frequency_eV": 3.35, "highest_plasma_frequency_eV": 5.35, "resistivity_times_mean_free_path_along_best_axis_1e-16_ohm_m2": 13.0, "resistivity_times_mean_free_path_along_worst_axis_1e-16_ohm_m2": 32.9}, "structure": {"cell": {"a": 4.597, "c": 13.793}, "sites": [["Ca", "1a", 0, 0, 0], ["Ca", "2c", 0, 0, 0.265], ["Au", "2d", "1/3", "2/3", 0.1303], ["Au", "2d", "1/3", "2/3", 0.6344], ["Zn", "2d", "1/3", "2/3", 0.8525], ["In", "2d", "1/3", "2/3", 0.4306]], "relaxed_in": "r²SCAN", "starting_structure": "a calculated one from the Alexandria database"}, "ground_state": {"method": "r²SCAN", "program": "dft", "energy_above_hull_meV_per_atom": 67, "magnetic_order": "none"}, "notes_on_the_results": {"notes": ["The plasma frequency is 5.35 eV in the ab plane and 3.35 along c, with a root mean square of 4.78. On their own k-mesh, these sums have 0.41 states per eV and atom at the Fermi level.", "The resistivity times λ is 13.0 × 10⁻¹⁶ Ω m² in the ab plane and 32.9 along c, with a harmonic mean of 16.3."]}, "run_times": {"this_property": ["r²SCAN single point with band energies, 3 runs (11 atoms, 225 k-points): from 6 s (bands at 50 k-points) to 40 s (bands at 320 k-points) on 16 vCPUs, summing to 63 s.", "BoltzTraP2, band interpolation and Boltzmann transport, 2 runs (11 atoms, 9 bands): 11 s (50 irreducible k-points) and 14 s (104 irreducible k-points) on 4 vCPUs (AMD EPYC).", "Together these used 18 vCPU-minutes."]}}